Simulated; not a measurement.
{"formula": "SiI4", "space_group": "Pa-3", "property": "relaxed structure and ground state", "method": {"name": "PBEsol", "program": "dft", "in_general": "The crystal is relaxed with density functional theory in a plane-wave PAW code, using PBEsol, a GGA functional, with spin. DFT starts from a learned potential's guess (PET-MAD or PET-OMat) where that lies near the starting structure, and from the starting structure too where the guess goes far. A few collinear magnetic orders are tried wherever a moment survives, and the relaxation keeps the starting symmetry unless such an order lowers it. All this is at 0 K, for perfectly ordered crystals, without zero-point energy, spin–orbit coupling, a Hubbard U or long-range dispersion forces.", "caveats": ["Spin–orbit coupling, which is left out, may narrow this gap. In our tests on 207 iodides, pooled over methods from PBE and r²SCAN to hybrids and G₀W₀, it took 0.2 eV off the gap in the median, and up to 0.5."]}, "structure": {"cell": {"a": 11.919}, "sites": [["Si", "8c", 0.1326, 0.1326, 0.1326], ["I", "8c", 0.2505, 0.2505, 0.2505], ["I", "24d", 0.0074, 0.2512, 0.0215]], "relaxed_in": "PBEsol", "starting_structure": "a measured one from the Crystallography Open Database", "before_relaxation": {"space_group": "Pa-3", "cell": {"a": 11.98}, "sites": [["Si", "8c", 0.1307, 0.1307, 0.1307], ["I", "8c", 0.2471, 0.2471, 0.2471], ["I", "24d", 0.0081, 0.248, 0.02]]}}, "values": {"volume_Å3_per_atom": 42.33, "density_g_per_cm3": 4.2, "formation_energy_eV_per_atom": -0.33, "band_gap_eV": 2.72, "least_direct_gap_eV": 2.72, "magnetic_order": "none"}, "measured": ["Measured at an unlisted temperature: a = 11.980 Å (Monatshefte für Chemie 131, 813, 2000; COD 1525681). The relaxed volume is 1.5% smaller. In the measured cell, the relaxed fractional coordinates put every atom within 0.08 Å of its measured place."], "notes_on_the_results": {"notes": ["Relaxed SiI₄: space group Pa-3, 40 atoms in the primitive cell, 42.33 Å³ per atom, 4.20 g/cm³", "Neighbours: Si has 4 I (1 at 2.43 and 3 at 2.45 Å) [SiI₄ tetrahedron]. I1 has 1 Si at 2.43 Å. I2 has 1 Si at 2.45 Å.", "The strongest bonds, judged by their lengths, form separate SiI₄ groups, and the shortest contact between those is I–I at 4.09 Å.", "Formation energy: −0.330 eV per atom, from Si (space group Fd-3m) and solid I₂ (space group Cmce).", "Magnetism: no moments survive from a start with parallel spins.", "Band gap (PBEsol): 2.72 eV, direct, at Γ. Spin–orbit coupling, which is left out, may narrow this gap. In our tests on 207 iodides, pooled over methods from PBE and r²SCAN to hybrids and G₀W₀, it took 0.2 eV off the gap in the median, and up to 0.5."]}, "run_times": {"this_calculation": ["PBEsol single point (40 atoms, 2×2×2 k-mesh, spin-polarised): 87 s on 4 vCPUs (AMD EPYC).", "PBEsol relaxation, 2 runs (40 atoms): 12 s (32 k-points, 2 steps) and 33 s (2×2×2 k-mesh, 7 steps) on 16 vCPUs (AMD EPYC).", "PBEsol single point with band energies (40 atoms, 2×2×2 k-mesh, bands at 6 k-points): 14 s on 16 vCPUs (AMD EPYC).", "PBEsol single point with band energies (40 atoms, 2×2×2 k-mesh, bands at 2 k-points): 28 s on 4 vCPUs (AMD EPYC).", "Together these used 23 vCPU-minutes."]}}